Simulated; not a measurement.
{"formula": "Y3Co2Si4", "space_group": "C2/m", "property": "orbital make-up of the electronic states", "method": {"name": "r²SCAN, with Löwdin's projections of the states", "program": "our DFT code", "known_error": "In our tests on 61 crystals, our DFT code and VASP agreed within 0.05 eV on a centre and 1 point on a share nine times in ten, but another choice of orbitals often changes a share by 10 to 60% of itself, and typically moves a centre by 0.1 eV, or by 0.3 for an early metal's d and 0.7 for a metal's p."}, "notes": ["Our DFT code projects the states on free atoms' orbitals, made orthogonal by Löwdin's method, and our own script averages over energy, so counts and shares are approximate.", "A shell's centre is the mean energy of the middle 80% of its filled states, over all its element's atoms, and its marks are the means around their 10% and 90% points. Its count includes its share of the bonds, so a formally empty shell has one too.", "Energies are from the Fermi level, and states are counted down to −12 eV, or −17 for Y 4d and Si 3p. A shell may have gaps between its marks, so its centre is a mean and needn't be a level. Weight in a distant band can pull a mark far out, and the centre too.", "Densities of states are of both spins, and are converged to about 5%, except beside narrow peaks and in dips. Those at the Fermi level are averaged over about 0.1 eV, so beside a steep edge they take in its tail.", "The rest of the states lies in shells that aren't named, such as most elements' outer s, or in no orbital, as between the atoms. Most metals' empty p shells aren't projected on, so their neighbours' counts and shares take in part of that weight.", "The d shell of Y is wide enough to take in part of the neighbours' states, so its weight in the filled states and at the Fermi level can be too high.", "The remaining notes are on the crystal's structure and ground state.", "r²SCAN puts the magnetic metals Cr, Fe and Co too low in energy beside many of their compounds, so one that has been made can seem unstable, most of all where that element is among its competing phases.", "r²SCAN can give a metal moments that are too large, or that the real one lacks, and can choose the wrong order."], "structure": {"cell": {"a": 10.535, "b": 4.028, "c": 7.853, "beta": 107.06}, "sites": [["Y", "2a", 0, 0, 0], ["Y", "4i", 0.3828, 0, 0.308], ["Co", "4i", 0.3079, 0, 0.6352], ["Si", "4i", 0.1072, 0, 0.4043], ["Si", "4i", 0.2813, 0, 0.9209]], "relaxed_in": "r²SCAN", "starting_structure": "a calculated one from the Alexandria database"}, "values": {"filled_shells": {"Y 4d": {"electrons_per_atom": 2.3, "centre_eV": -2.62, "lower_mark_eV": -7.6, "upper_mark_eV": -0.4}, "Co 3d": {"electrons_per_atom": 7.9, "centre_eV": -2.11, "lower_mark_eV": -3.7, "upper_mark_eV": -0.8}, "Si 3p": {"electrons_per_atom": 2.9, "centre_eV": -3.15, "lower_mark_eV": -5.8, "upper_mark_eV": -1.1}}, "states_at_the_fermi_level_per_eV_per_atom": 0.45, "mean_states_per_eV_per_atom_in_ranges_from_the_fermi_level": {"−1.5 to 0 eV": 0.72, "−0.3 to 0 eV": 0.54, "0 to 0.3 eV": 0.47, "0 to 1.5 eV": 0.5}, "shares_at_the_fermi_level_percent": {"Y 4d": 41, "Co 3d": 32, "Si 3p": 19, "the rest": 9}, "states_at_the_fermi_level_per_eV_per_atom_of_its_element": {"Y 4d": 0.55, "Co 3d": 0.65, "Si 3p": 0.19}}, "ground_state": {"method": "r²SCAN", "program": "our DFT code", "energy_above_hull_meV_per_atom": 76, "magnetic_order": "antiferromagnetic"}, "notes_on_the_results": {"notes": ["Within 1.5 eV of the Fermi level the density of states, per eV and atom and averaged over about 0.1 eV, is highest (1.10) at −1.45 eV. Within 1.5 eV of the Fermi level it is lowest (0.31) at the upper end of that range."]}, "run_times": {"this_property": ["Our DFT code, r²SCAN single point with density of states (18 atoms, 175 k-points, 1,053-point k-mesh for the density of states, spin-polarised): 4.1 min on 16 vCPUs (AMD EPYC)."]}}